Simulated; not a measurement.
{"formula": "SnIrO4", "space_group": "Cmmm", "property": "Mössbauer parameters", "of": {"nucleus": "119Sn"}, "method": {"name": "r²SCAN", "program": "dft", "known_error": "In our tests its isomer shifts missed 27 measured ones by 0.12 mm/s on average, and its splittings were typically a quarter off, and too large for tin(II)."}, "notes": ["The parameters are for atoms at rest. Velocities are for the γ ray of 23.87 keV. The splitting has the sign of eQVzz, for the excited level's tabulated quadrupole moment Q of −132 mb (Stone, IAEA, INDC(NDS)-0833, 2021).", "The hyperfine field rests on the calculated magnetic order, leaves out its orbital and dipolar parts, and isn't given as a value. At Sb in Pd₂MnSb it was 15% too large (Phys. Rev. C 13, OSTI 7362589).", "The isomer shift is against CaSnO₃ or SnO₂, from the density at the nucleus by a straight line that is fitted to the measured shifts of 27 sites. How well it ranks similar crystals hasn't been tested.", "Spin–orbit coupling is left out, which can move the gradients at and beside Sn and Ir. In our tests it moved some heavy elements' by next to nothing, and Bi's in Bi₂Se₃ by over half.", "The gradients are those of the magnetic state, whose order, uneven filling of the orbitals or slight distortion can give a site a gradient or an asymmetry that the structure's symmetry forbids.", "The remaining notes are on the crystal's structure and ground state.", "Without a U, r²SCAN can turn an insulating oxide or halide with moments into a metal.", "The magnetic orders were compared without spin–orbit coupling, which is strong on Ir, and can change which is lowest.", "r²SCAN can give a metal moments that are too large, or that the real one lacks, and can choose the wrong order."], "structure": {"cell": {"a": 6.562, "b": 6.565, "c": 3.196}, "sites": [["Sn", "2a", 0, 0, 0], ["Ir", "2c", 0.5, 0, 0.5], ["O", "4h", 0.1966, 0, 0.5], ["O", "4i", 0, 0.3161, 0]], "relaxed_in": "r²SCAN", "starting_structure": "a calculated one from the Open Quantum Materials Database"}, "values": {"sites": {"Sn": {"isomer_shift_mm_per_s": 0.18, "quadrupole_splitting_mm_per_s": 0.45, "Vzz_1e21_V_per_m2": -5.22, "asymmetry": 0.55, "Vzz_axis": "along c", "contact_hyperfine_field_T": null}}}, "ground_state": {"method": "r²SCAN", "program": "dft", "energy_above_hull_meV_per_atom": 94, "magnetic_order": "antiferromagnetic"}, "notes_on_the_results": {"notes": ["At Sn the calculation gives a contact hyperfine field of zero.", "By Löwdin's projections, Sn's valence shell holds 0.84 s and 1.44 p electrons, of which the p orbital along the axis of Vzz holds 0.47 electrons, and the two across it 0.48 each on average. These counts move charge from anions to cations, so they compare only between sites with like neighbours, and to about 0.03 electron. In our tests an imbalance of under 0.2 electron followed the gradient poorly. In a few test crystals an s electron was worth about +3.6 mm/s of shift, and a p electron −0.4.", "The remaining notes are on the crystal's structure and ground state.", "The crystal's relaxation began in space group P2/m with 6 atoms in the primitive cell, and ended within 0.03 Å of the higher symmetry of space group Cmmm.", "Spin–orbit coupling takes the ground state's density of states at the Fermi level from 0.14 to 0.25 per eV per atom."]}, "run_times": {"this_property": ["r²SCAN single point with electric field gradients, 2 runs (12 atoms, spin-polarised): 20 s (640 k-points) and 34 s (1,300 k-points) on 16 vCPUs (AMD EPYC).", "r²SCAN single point (12 atoms, 640 k-points, spin-polarised): 28 s on 16 vCPUs (AMD EPYC).", "Together these used 22 vCPU-minutes."]}}